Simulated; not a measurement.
{"formula": "Ti4Co5Ni", "space_group": "P4/mmm", "property": "magnetocrystalline anisotropy and orbital moments", "method": {"name": "r²SCAN with spin–orbit coupling, in the projected form, by second variation, summed by tetrahedra", "program": "dft", "known_error": "On 20 ferromagnetic metals in our tests, given their measured structures and orders, it had the measured easy direction for 16 and the anisotropy constant within a factor of two for 10, but another order can reverse its sign. r²SCAN has no unique form for spins that can tilt. On 60 random magnets with small cells, in the DFT code but with smearing, older PAW data and coarser k-meshes, the spin–orbit part in its multicollinear form, which we trust less, differed from the projected form's by a median of 21%, and had the other sign for 6. In the projected form, second variation came within 10% of self-consistent runs for 56 of the 58 of those that had both."}, "notes": ["The anisotropy is for 0 K, and includes the dipolar energy. We haven't tested the orbital moments against measurements.", "The remaining notes are on the crystal's structure and ground state.", "r²SCAN puts the magnetic metals Cr, Fe and Co too low in energy beside many of their compounds, so one that has been made can seem unstable, most of all where that element is among its competing phases.", "r²SCAN can give a metal moments that are too large, or that the real one lacks, and can choose the wrong order."], "caution": "Some of these results are doubtful; see the notes after them.", "values": {"anisotropy_constant_MJ_per_m3": -0.047, "anisotropy_energy_meV_per_magnetic_atom": -0.0062, "easy_plane_at_right_angles_to": "c", "direction_is_clear_of_the_k_point_error": false, "spin_magnetisation_T": 0.31, "orbital_moments_μB": {"spins along c": {"Ti1": -0.013, "Ti2": -0.007, "Co1": 0.044, "Co2": 0.041, "Co3": 0.05, "Ni": 0.075}, "spins along a": {"Ti1": -0.013, "Ti2": -0.006, "Co1": 0.044, "Co2": 0.042, "Co3": 0.051, "Ni": 0.041}}}, "structure": {"cell": {"a": 2.989, "c": 14.341}, "sites": [["Ti", "2g", 0, 0, 0.1046], ["Ti", "2g", 0, 0, 0.314], ["Co", "1c", 0.5, 0.5, 0], ["Co", "2h", 0.5, 0.5, 0.2081], ["Co", "2h", 0.5, 0.5, 0.4095], ["Ni", "1b", 0, 0, 0.5]], "relaxed_in": "r²SCAN", "starting_structure": "a calculated one from the Materials Project"}, "ground_state": {"method": "r²SCAN", "program": "dft", "energy_above_hull_meV_per_atom": 61, "magnetic_order": "ferrimagnetic", "kind_of_order_is_decided_in_this_method": false}, "notes_on_the_results": {"notes": ["In the calculated order, spins are opposed in half of the Co3–Ni pairs at 2.48 Å and in all of the Co3–Co3 pairs at 2.59 Å. An element's sites are numbered as they come in the structure. The real crystal's pattern can be another.", "Spin–orbit coupling is added to the collinear state by second variation. In r²SCAN the spin moments within atomic spheres are Ti1 −0.32; Ti2 0.12 and −0.32; Co1 1.44; Co2 1.40 and 1.34; Co3 1.61 and −1.42; Ni 0.74 μB. The magnetic atoms are taken to be those of Co1, Co2, Co3 and Ni.", "The spins come out lying in the plane at right angles to c. Along c they cost 0.0062 meV per magnetic atom more, so K = −0.047 MJ/m³, to within about 0.024 from the k-points and how they are summed. K is too near its error, so which direction is easier isn't settled.", "In meV per magnetic atom, the energy along a less that along c is made of +0.0053 from spin–orbit coupling in second variation with smearing, −0.0010 from removing the smearing and −0.0105 from the dipolar fields between the atoms (without a sample's shape). Half the change in each element's spin–orbit energy is Ti −0.0018, Co −0.0047, Ni +0.0125. That splits what two elements cause together equally between them, and would add up to the first part if second order were exact.", "Orbital moments are means over a site's atoms, projected on orthogonalised (Löwdin) atomic orbitals, in second variation, and positive where parallel to the atom's spin.", "The anisotropy field 2|K|/M would be 0.374 T, but no field, magnetic hardness or energy product is given as a value, since K's sign isn't settled.", "The dipolar part is summed over the spin density of the run without spin–orbit coupling. It leaves out each atom's field on itself, taking an atom to be all the points that lie nearest to it. With touching spheres as the atoms, it would be −0.0101 meV per magnetic atom, in place of −0.0105.", "In its projected form, r²SCAN sees the spin density only along the direction that is being tested, so a tilt of the spins away from that direction has no exchange field.", "The finest k-mesh has 4,056 points. The directions' energies are summed on it by tetrahedra, which have no smearing but converge more slowly with the k-mesh. The density, the spin and orbital moments and the elements' shares have a Gaussian smearing of 0.1 eV. The PAW data and the cutoff, of 561 eV, are the defaults of the DFT code.", "The remaining notes are on the crystal's structure and ground state.", "The magnetic order is undecided, since the lowest states are too close to rank with confidence.", "In its magnetic order, a distortion shifts atoms by up to 0.03 Å, which is averaged out in the structure that is given."]}, "run_times": {"this_property": ["r²SCAN single point (10 atoms, 507 k-points, spin-polarised): 46 s on 4 vCPUs (Intel Xeon).", "NumPy and SciPy, dipolar sum over the spin density: 4 s on 4 vCPUs (Intel Xeon).", "r²SCAN single point with force-theorem magnetic anisotropy, continued from the converged state (10 atoms, 507 k-points, 4,056-point k-mesh for the non-self-consistent bands, spin-polarised): 7.1 min on 4 vCPUs (Intel Xeon).", "Together these used 32 vCPU-minutes."]}}